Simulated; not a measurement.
{"formula": "ZrSnO4", "space_group": "I4_1/a", "property": "elastic stiffness", "method": {"name": "r²SCAN, from the stresses under strains of about 1% with the atoms relaxed, at 0 K", "program": "dft", "known_error": "In our tests of r²SCAN on semiconductors and insulators without moments, the bulk modulus was typically 6% from the measured one (167 crystals), and the shear modulus 4%, mostly too high (57)."}, "notes": ["The constants are the independent ones, in Voigt's notation, with x along a and y in the plane of a and b.", "The values leave out spin–orbit coupling.", "The remaining notes are on the crystal's structure and ground state.", "The gap in r²SCAN is typically 20 to 30% too narrow, by our tests."], "caution": "The crystal's structure or ground state is in some doubt; see the notes after the results.", "structure": {"origin_choice": 2, "cell": {"a": 5.088, "c": 10.625}, "sites": [["Zr", "4a", 0, 0.25, 0.125], ["Sn", "4b", 0, 0.25, 0.625], ["O", "16f", 0.2078, 0.0178, 0.2833]], "relaxed_in": "r²SCAN", "starting_structure": "a calculated one from the Open Quantum Materials Database"}, "values": {"bulk_modulus_GPa": null, "shear_modulus_GPa": null, "young_modulus_GPa": null, "poisson_ratio": null, "elastically_stable": false, "elastic_constants_GPa": {"C11": 392, "C12": 148, "C13": 98.9, "C33": 288, "C44": 24.8, "C66": -89.8, "C16": 55.5}, "density_g_per_cm3": 6.62}, "ground_state": {"method": "r²SCAN", "program": "dft", "energy_above_hull_meV_per_atom": 82, "magnetic_order": "none"}, "notes_on_the_results": {"notes": ["The crystal is mechanically unstable, and has no moduli: a strain in the proportions ε₁ = −0.1, ε₂ = 0.1, ε₆ = 1 lowers its energy.", "The remaining notes are on the crystal's structure and ground state.", "Another structure of this formula, one from Alexandria in space group Cmmm, lies 41 meV per atom below the crystal."]}, "run_times": {"this_property": ["r²SCAN relaxation in a fixed cell for the elastic constants, 4 runs (12 atoms, 128 k-points): from 10 s (5 steps) to 20 s (6 steps) on 16 vCPUs (AMD EPYC), summing to 58 s.", "r²SCAN relaxation in a fixed cell for the elastic constants (12 atoms, 128 k-points, 1 step): 11 s on 4 vCPUs (AMD EPYC).", "Together these used 16 vCPU-minutes."]}}